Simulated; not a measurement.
{"formula": "MoOCl3", "space_group": "P2_1/c", "property": "magnetic ground state among collinear orders", "method": {"name": "r²SCAN+U+rVV10 (U = 2.7 eV on Mo)", "program": "dft", "known_error": "On oxides and halides with a U in our tests, it told rightly whether a magnet has a net moment or is an antiferromagnet in 158 of 184, missed measured ordered moments by 0.3 μB on average, and gave an order to 10 of 11 that really have none. Its competing phases and elements may have used one too. Put on one zero, their energies agreed within 0.13 meV per atom in nine of ten, but about one magnetic run in fifty ended in another state."}, "notes": ["The moments are spins alone, and a site's is that within a sphere whose radius is about 0.4 of its atom's shortest bond. That holds only a third to three quarters of a 4d or 5d ion's spin.", "A label such as Cl3 counts that element's sites, in the structure's order.", "A real form can lie above another if it is made at high pressure or temperature. DFT can also misrank two forms, as r²SCAN puts rutile above anatase, and hcp Co above bcc.", "A U can give moments to a compound with one d electron that really has none, as it does the metal SrVO₃, and VO₂, whose ions really pair."], "caution": "Some of these results are doubtful; see the notes after them.", "structure": {"cell": {"a": 5.664, "b": 13.389, "c": 6.04, "beta": 92.32}, "sites": [["Mo", "4e", 0.0132, 0.1585, 0.3077], ["O", "4e", 0.1795, 0.5767, 0.1056], ["Cl", "4e", 0.1917, 0.6908, 0.5557], ["Cl", "4e", 0.2739, 0.1829, 0.6162], ["Cl", "4e", 0.289, 0.0622, 0.1413]], "relaxed_in": "r²SCAN+U+rVV10 (U = 2.7 eV on Mo)", "starting_structure": "a measured one from the Crystallography Open Database"}, "values": {"magnetic_order": "antiferromagnetic", "kind_of_order_is_decided_in_this_method": false, "net_moment_μB_per_formula_unit": 0.0, "site_moments_μB": {"Mo": [0.4, -0.4], "O": [0.1, -0.1], "Cl3": [0.04, -0.04]}, "list_of_orders": [{"order": "the ground state's order (spins opposed in none of the Mo–Mo pairs at 3.89 Å, all at 4.84 Å, all at 5.64 Å and none at 5.66 Å)", "energy_meV_per_magnetic_atom": -0.3}, {"order": "parallel spins", "energy_meV_per_magnetic_atom": 0}, {"order": "spins opposed in none of the Mo–Mo pairs at 3.89 Å, none at 4.84 Å, none at 5.64 Å and all at 5.66 Å", "energy_meV_per_magnetic_atom": 0.2}, {"order": "spins opposed in none of the Mo–Mo pairs at 3.89 Å, all at 4.84 Å, all at 5.64 Å and all at 5.66 Å", "energy_meV_per_magnetic_atom": 0.4}, {"order": "spins opposed in all of the Mo–Mo pairs at 3.89 Å, all at 4.84 Å, all at 5.64 Å and none at 5.66 Å", "energy_meV_per_magnetic_atom": 2.3}]}, "ground_state": {"method": "r²SCAN+U+rVV10", "program": "dft", "energy_above_hull_meV_per_atom": 27}, "notes_on_the_results": {"notes": ["By their coarse meshes of k-points, the list's energies can be several meV off.", "The crystal lies 27 meV per atom above another structure of this formula, one from our own calculations in space group P-42_1m.", "The magnetic order is undecided, since the lowest states are too close to rank with confidence. One of them has a net moment of 1.0 μB per formula unit, and the values are for another. Spins are parallel out to 3.89 Å, and opposed in all of the Mo–Mo pairs at 4.84 Å and in all at 5.64 Å. The spins form (010) layers 2.5 to 4.2 Å apart, two up and two down.", "This is the lowest state found from 17 collinear starts. The list's distances and energies, per Mo, are from rougher runs with fewer k-points, on the structure relaxed from parallel spins. With the full k-points, and relaxed only where that promised a gain, this state lies 0.3 meV per Mo below parallel spins. Relaxing this order promised next to no gain, so its structure is the one to which the parallel start relaxed. The gap depends on the order: in r²SCAN+U+rVV10 and on the same k-points, another state, with a net moment of 1.0 μB per formula unit, has a gap that is 0.06 eV narrower. In the rougher runs, an opposed order at +1.6 meV per Mo has a gap in r²SCAN+U+rVV10 that is 0.16 eV wider than parallel spins'. The list leaves out further states, from +1.0 up.", "The electrons with a U may settle in several states, and this is the lowest that a search found in this cell.", "The gap in r²SCAN+U+rVV10 may be too narrow, but a U on Mo or W can also open a gap in a crystal that is really a metal."]}}